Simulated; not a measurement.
{"formula": "InSe", "space_group": "Fm-3m", "property": "phonon-limited electrical resistivity", "method": {"name": "An attempt at harmonic phonons and their coupling to the electrons by linear response in r²SCAN, without spin–orbit coupling", "program": "dft", "known_error": "In our tests, several metals that have been made had an imaginary phonon in PBEsol, and of the 48 that didn't, three had one in r²SCAN."}, "caution": "The crystal's structure or ground state is in some doubt; see the notes after the results.", "structure": {"cell": {"a": 5.862}, "sites": [["In", "4a", 0, 0, 0], ["Se", "4b", 0.5, 0.5, 0.5]], "relaxed_in": "r²SCAN", "starting_structure": "a calculated one from the Materials Cloud three-dimensional crystals database, as copied in the data set Massive Atomic Diversity"}, "values": {"resistivity_300K_microohm_cm": null}, "ground_state": {"method": "r²SCAN", "program": "dft", "energy_above_hull_meV_per_atom": 134, "magnetic_order": "none"}, "notes_on_the_results": {"notes": ["No value is given. In r²SCAN it has an imaginary harmonic phonon, of 3.7i meV at q = (0.33, 0.33, 0.33) in the reciprocal axes of the cell that is given. The crystal may distort, or be held by its atoms' own motion, or the functional may be wrong. A mode this small can also come from too few k-points. In that phonon, Se has 100% of the atoms' mean square displacement. Of the mean square motion between Se and its nearest neighbours (In), 33% is along the bonds and the rest across them. The run stops at the first phonon past about 2.5i meV, so any that it hadn't reached may be more strongly imaginary.", "The remaining notes are on the crystal's structure and ground state.", "The crystal lies 134 meV per atom above another structure of this formula, one from the Materials Project in space group P6_3/mmc."]}, "run_times": {"this_property": ["r²SCAN single point (2 atoms, 6×6×6 k-mesh): 2 s on 4 vCPUs (Intel Xeon 6975P-C).", "r²SCAN relaxation, 2 runs (2 atoms, 2 steps): 7 s (12×12×12 k-mesh) and 10 s (16×16×16 k-mesh) on 4 vCPUs (Intel Xeon).", "r²SCAN DFPT electron–phonon coupling with its ground state, Boltzmann resistivity and Eliashberg equations, stopped early after an imaginary phonon (2 atoms, 9×9×9 k-mesh, 3×3×3 q-mesh): 52 s on 16 vCPUs (AMD EPYC).", "Together these used 15 vCPU-minutes."]}}